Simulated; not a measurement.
{"formula": "Ba5Al5Sn", "space_group": "P-6m2", "property": "optical response and colour of a metal", "method": {"name": "r²SCAN", "program": "dft", "known_error": "In our tests on 21 metals, its reflectance near 633 nm missed the measured one by 4 percentage points in the median, but by 19 to 28 in copper, TiN and AuAl₂, and in an earlier test by 38 in VN."}, "notes": ["The spectrum is that of independent particles, without local fields or spin–orbit coupling. The free electrons' damping isn't calculated, but taken as 0.1 eV. The transitions between bands are smeared by 0.1 eV, and their lifetimes, which would smooth peaks and dips, are left out.", "A reflectance is a flat surface's at normal incidence, and the colour is that of its mirror reflection in daylight. They and ε are means over polarisations. The film is free-standing and has that mean ε, and the sunlight is AM1.5G. The sphere is far smaller than the wavelength, and a value for a range is a mean over photon energy. The dip is the lowest clear local minimum from 390 to 750 nm, and its place is only rough.", "The lowest plasmon is taken as the first energy at which ε₁ rises through zero with an ε₂ under 2, or under 5 if that zero is sharp. The strongest peak of energy loss can lie far higher. Over 8 eV ε₁ often grazes zero, so the plasmon can be many eV wide, and another zero could have counted. Its energy hasn't been tested against measurement."], "structure": {"cell": {"a": 6.067, "c": 11.24}, "sites": [["Ba", "1a", 0, 0, 0], ["Ba", "2h", "1/3", "2/3", 0.3276], ["Ba", "2i", "2/3", "1/3", 0.2007], ["Al", "2g", 0, 0, 0.3257], ["Al", "3k", 0.8219, 0.1781, 0.5], ["Sn", "1c", "1/3", "2/3", 0]], "relaxed_in": "r²SCAN", "starting_structure": "a calculated one from the Materials Project"}, "values": {"unscreened_plasma_energy_of_free_electrons_eV": 2.26, "least_unscreened_plasma_energy_over_polarisations_eV": 2.05, "polarisation_of_plasmon_and_onset": "across c", "lowest_plasmon_eV": 10.07, "interband_onset_eV": null, "reflectance_percent": {"450 nm": 48, "550 nm": 49, "633 nm": 51, "650 nm": 51}, "permittivity_at_633_nm": {"ε1": 2.3, "ε2": 19}, "dip_in_reflectance": {"wavelength_nm": 500, "reflectance_percent": 45}, "interband_ε2": {"0.5 eV": 16, "0.75 eV": 17, "1 eV": 28, "1.25 eV": 26, "1.5 eV": 18, "2 eV": 19, "3 eV": 15, "5 eV": 4.1}, "colour_CIELAB": {"L*": 75, "a*": 3, "b*": 1, "C*": 4}, "sunlight_absorbed_by_an_opaque_piece_percent": 49, "daylight_through_a_10_nm_film_percent": 28, "width_of_hyperbolic_range_eV": 0.0, "absorption_of_a_small_sphere_in_water_um2_per_um3": {"400 to 700 nm": 15, "700 to 1350 nm": 5.0}, "mean_interband_ε2_from_800_to_2500_nm": 22}, "ground_state": {"method": "r²SCAN", "program": "dft", "energy_above_hull_meV_per_atom": 0, "magnetic_order": "none"}, "notes_on_the_results": {"notes": ["The free electrons' plasma energy is 2.26 eV (2.4 across c and 2.1 along c). The plasmon is given for light polarised across c, where the crystal conducts best. That polarisation's ε₁ first rises through zero at 0.39 eV, but with an ε₂ of 27 that is too damped to count as a plasmon. The lowest zero that is sharp, or has little loss, is the plasmon at 10.07 eV.", "Up to 8 eV, the mean ε₂ of the transitions between bands has a local peak of 29 at 1.1 eV. For light polarised across c, the ε₂ of the transitions between bands is already over 1 at 0.3 eV, the lowest energy that is looked at, so no onset is given. A clear window, in which it stays under 1 just above the plasmon, is looked for only where the plasmon lies under 5 eV.", "At 633 nm, depending on the polarisation, it reflects 54% across c and 44% along c, a contrast of 10 points.", "The absorption of a small sphere of it in water has no strong, clear peak between 0.5 and 5 eV, but rises to 127 μm² per μm³ by 5 eV. The sphere's plasmon needs ε₁ near −3.5 and a small ε₂.", "From 2.01 eV to 2.41 eV, ε₁ is negative for one polarisation and positive for another. But to count as hyperbolic it has to be larger in size than ε₂ in both, and no such range is 0.05 eV wide. Within that stretch it comes nearest at 2.16 eV, where ε is −1.5 + 17i across c and 3.1 + 16i along c."]}, "run_times": {"this_property": ["r²SCAN single point with independent-particle optics (11 atoms, 196 k-points, 121 empty bands): 24 min on 4 vCPUs (AMD EPYC)."]}}